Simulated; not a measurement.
{"formula": "Li6OsO6", "space_group": "R-3", "property": "a calculation that gave no result", "of": {"calculation": "magnetocrystalline anisotropy", "settings": {"functional": "r2SCAN", "self-consistent": false}}, "method": {"name": "magnetocrystalline anisotropy, for the crystal as relaxed in r²SCAN", "program": "dft"}, "notes": ["The remaining notes are on the crystal's structure and ground state.", "The magnetic orders were compared without spin–orbit coupling, which is strong on Os, and can change which is lowest.", "r²SCAN can choose the wrong magnetic order, or give one to a crystal that really has none."], "caution": "The crystal's structure or ground state is in some doubt; see the notes after the results.", "structure": {"cell": {"a": 7.77, "c": 6.907}, "sites": [["Li", "18f", 0.0352, 0.2644, 0.6751], ["Os", "3a", 0, 0, 0], ["O", "18f", 0.0563, 0.2245, 0.1624]], "relaxed_in": "r²SCAN", "starting_structure": "a calculated one, made by putting other elements into a structure from the Materials Project or the Crystallography Open Database and relaxing it with the learned potential PET-OMat"}, "ground_state": {"method": "r²SCAN", "program": "dft", "energy_above_hull_meV_per_atom": 0, "magnetic_order": "antiferromagnetic"}, "notes_on_the_results": {"notes": ["The anisotropy is not settled, since second variation couldn't be solved, and self-consistent runs alone aren't made for an order of so low a symmetry. The finest k-mesh has 84 points, with a smearing of 0.05 eV.", "The remaining notes are on the crystal's structure and ground state.", "In its magnetic order, a distortion strains the crystal by up to 1.3% and shifts atoms by up to 0.05 Å, which is averaged out in the structure that is given.", "Without a U, the gap in r²SCAN of a compound with moments on an open d shell can be several times too narrow."]}, "run_times": {"this_calculation": ["r²SCAN single point with force-theorem magnetic anisotropy, stopped by an error (26 atoms, 84 k-points, spin-polarised): 74 s on 16 vCPUs (Intel Xeon).", "r²SCAN single point (26 atoms, 84 k-points, spin-polarised): 35 s on 16 vCPUs (Intel Xeon).", "pymatgen, Ewald sums of magnetic dipoles: 1 s on 4 vCPUs (AMD EPYC).", "Together these used 29 vCPU-minutes."]}}